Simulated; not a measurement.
{"formula": "Ca2CoPdO5", "space_group": "Cmc2_1", "property": "orbital make-up of the electronic states", "method": {"name": "r²SCAN+U (U = 2.3 eV on Co), with Löwdin's projections of the states", "program": "our DFT code", "known_error": "In our tests on eleven compounds of Cr to Ni, VASP's U, which acts on other orbitals than our DFT code's, gave the d states 1 to 9 points more of the valence edge, in one made the lowest empty state another band's, and moved the d states' centre up by up to 0.4 eV and the anion's p down by up to 0.6 in the five where those were compared, while another choice of orbitals often changes a share by 10 to 60% of itself."}, "notes": ["Our DFT code projects the states on free atoms' orbitals, made orthogonal by Löwdin's method, and our own script averages over energy, so counts and shares are approximate.", "A shell's centre is the mean energy of the middle 80% of its filled states, over all its element's atoms, and its marks are the means around their 10% and 90% points. Its count includes its share of the bonds, so a formally empty shell has one too.", "What a shell has below the lowest energy that is counted, as in the 2s bands of N, O and F, is left out, so its count can be short.", "Energies are from the valence-band top, and states are counted down to −12 eV. A shell may have gaps between its marks, so its centre is a mean and needn't be a level. Weight in a distant band can pull a mark far out, and the centre too.", "The U lowers the filled states of the shell that it acts on and raises the empty ones, so these figures depend on its size.", "The shares of the highest filled and the lowest empty state are means over any states that are degenerate with them. Those within 0.3 eV can differ, since a flatter band nearby can outweigh that state.", "The rest of the states lies in shells that aren't named, such as most elements' outer s, or in no orbital, as between the atoms. Most metals' empty p shells aren't projected on, so their neighbours' counts and shares take in part of that weight.", "The empty d shell of Ca is projected on for the shares, and not for the counts.", "The d shell of Ca is wide enough to take in part of the neighbours' states, so its weight in the filled states can be too high.", "The remaining notes are on the crystal's structure and ground state.", "In our tests on oxides, the gap in r²SCAN with a U missed measured ones by 0.5 eV on average, and was about as often too wide as too narrow.", "r²SCAN+U can choose the wrong magnetic order, or give one to a crystal that really has none."], "caution": "The crystal's structure or ground state is in some doubt; see the notes after the results.", "structure": {"cell": {"a": 3.183, "b": 13.846, "c": 9.478}, "sites": [["Ca", "4a", 0, 0.1113, 0], ["Ca", "4a", 0, 0.1248, 0.4039], ["Co", "4a", 0, 0.4777, 0.2236], ["Pd", "4a", 0, 0.2217, 0.6848], ["O", "4a", 0, 0.079, 0.6523], ["O", "4a", 0, 0.2749, 0.0485], ["O", "4a", 0, 0.2893, 0.32], ["O", "4a", 0, 0.3724, 0.6967], ["O", "4a", 0, 0.4979, 0.4232]], "relaxed_in": "r²SCAN+U (U = 2.3 eV on Co)", "starting_structure": "a calculated one from the Alexandria database"}, "values": {"filled_shells": {"Co 3d": {"electrons_per_atom": 7.2, "centre_eV": -2.84, "lower_mark_eV": -5.5, "upper_mark_eV": -0.4}, "Pd 4d": {"electrons_per_atom": 8.0, "centre_eV": -4.27, "lower_mark_eV": -6.4, "upper_mark_eV": -1.3}, "O 2p": {"electrons_per_atom": 5.1, "centre_eV": -3.08, "lower_mark_eV": -5.9, "upper_mark_eV": -1.0}}, "shares_within_0.3_eV_of_the_valence_band_top_percent": {"Co 3d": 48, "O 2p": 43, "Pd 4d": 5, "Ca 3d": 2, "the rest": 2}, "shares_within_0.3_eV_of_the_conduction_band_bottom_percent": {"Pd 4d": 46, "O 2p": 41, "Ca 3d": 4, "the rest": 9}, "shares_of_the_highest_filled_state_percent": {"O 2p": 58, "Co 3d": 33, "Pd 4d": 6, "Ca 3d": 2, "the rest": 2}, "shares_of_the_lowest_empty_state_percent": {"Pd 4d": 48, "O 2p": 37, "Ca 3d": 5, "the rest": 10}}, "ground_state": {"method": "r²SCAN+U", "program": "our DFT code", "energy_above_hull_meV_per_atom": 76, "magnetic_order": "antiferromagnetic"}, "notes_on_the_results": {"notes": ["The remaining notes are on the crystal's structure and ground state.", "The crystal's relaxation moved far from the starting structure.", "The electrons with a U may settle in several states, and this is the lowest that a search found in this cell."]}, "run_times": {"this_property": ["Our DFT code, r²SCAN+U single point with density of states, 2 runs (36 atoms, 75 k-points, 432-point k-mesh for the density of states, spin-polarised): 5.2 to 8.4 min each on 16 vCPUs (AMD EPYC).", "Of these, the runs added for the analysis of the shells (methods run: r²SCAN+U) used 2.2 vCPU-hours.", "Of these, the runs added for the analysis of the band edges (methods run: r²SCAN+U) used 83 vCPU-minutes.", "A calculation may also rest on runs that weren't added for it."]}}